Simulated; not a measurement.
{"formula": "CsYZnCl6", "space_group": "P312", "property": "refractive index and optical absorption", "method": {"name": "r²SCAN+rVV10 by independent particles, moved to HSE06's gap, without excitons, local fields, phonons or spin–orbit coupling", "program": "dft", "known_error": "In our tests on 54 crystals with direct gaps over 1.2 eV, it missed the refractive index measured below the gap by 3% on average, while Abbe numbers were about a quarter too high, and absorption near the edge was often only half the measured."}, "notes": ["The onsets rest on HSE06's gap, which is too narrow in such halides, and leave out excitons, which lower a real edge and so take back part of that error. In our tests on five, that gap lay from 1.5 eV under the measured edge of absorption to 0.3 above it.", "The remaining notes are on the crystal's structure and ground state.", "The gap of a halide in r²SCAN+rVV10 is typically 25 to 35% too narrow, by our tests."], "structure": {"cell": {"a": 6.613, "c": 7.718}, "sites": [["Cs", "1a", 0, 0, 0], ["Y", "1d", "1/3", "2/3", 0.5], ["Zn", "1f", "2/3", "1/3", 0.5], ["Cl", "6l", 0.3792, 0.0192, 0.311]], "relaxed_in": "r²SCAN+rVV10", "starting_structure": "a calculated one from the Alexandria database"}, "values": {"refractive_index_at_long_wavelengths": 1.66, "electronic_permittivity": 2.75, "refractive_index_at_589_nm": 1.68, "refractive_index_at_589_nm_by_polarisation": {"across c": 1.68, "along c": 1.67}, "birefringence_at_long_wavelengths": 0.011, "birefringence_at_589_nm": 0.013, "abbe_number": 41, "onset_of_direct_absorption_at_1_per_μm_eV": 5.99, "onset_above_band_gap_eV": 0.13, "onset_of_direct_absorption_at_10_per_μm_eV": 6.31, "direct_absorption_at_589_nm_per_μm": 0, "efficiency_of_an_ideal_solar_cell_0.5_μm_thick_by_direct_absorption_percent": 0.0}, "ground_state": {"method": "r²SCAN+rVV10", "program": "dft", "energy_above_hull_meV_per_atom": 60, "magnetic_order": "none"}, "notes_on_the_results": {"notes": ["Every transition is moved up by 0.93 eV, which makes the least direct gap 5.86 eV, as in HSE06. That is also its band gap, to within 0.02 eV.", "The transition across r²SCAN+rVV10's least direct gap, at Γ, is weak: its Kane energy 2|p|²/m is 0.38 eV, as a mean over polarisations (0.56 across c and 0.00 along c). That is summed over the 2 transitions within about 0.03 eV of the lowest. The first transition at that point whose mean Kane energy is 1 eV or more lies 0.23 eV higher.", "Some polarisation reaches 1 per μm at 5.94 eV, and at 6.22 eV all of them do, a spread of 0.28 eV. By axis, it is first reached at 5.94 eV across c and 6.22 eV along c.", "Up to 13 eV, the mean ε₂, smoothed by 0.1 eV, has peaks of 1.8 at 6.6 eV, 2.3 at 7.3 eV, 3.3 at 8.4 eV and 4.1 at 9.8 eV."]}, "run_times": {"this_property": ["HSE06 single point with band energies (9 atoms, 3×3×3 k-mesh, bands at 6 k-points): 42 s on 16 vCPUs (Intel Xeon).", "r²SCAN+rVV10 single point with independent-particle optics (9 atoms, 81 k-points, 93 bands, k·p interpolation between the k-points): 78 s on 4 vCPUs (Intel Xeon).", "r²SCAN+rVV10 single point with independent-particle optics (9 atoms, 81 k-points, 1 k-point for the optics, 33 empty bands): 41 s on 4 vCPUs (Intel Xeon).", "Together these used 19 vCPU-minutes."]}}